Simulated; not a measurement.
{"formula": "Li2CoF5", "space_group": "C2/c", "property": "relaxed structure and formation energy", "method": {"name": "r²SCAN+U (U = 2.3 eV on Co)", "program": "dft", "known_error": "On oxides and halides with a U in our tests, it missed measured formation enthalpies by 0.03 eV per atom and volumes by 1% on average. Its competing phases and elements may have used any of our builds. Put on one zero, their energies agreed within 0.13 meV per atom in nine of ten, but about one magnetic run in fifty ended in another state."}, "notes": ["A learned potential took the relaxation's first steps, and DFT finished it. No distortion of lower symmetry was looked for, except any that an order of spins or orbitals brings, so the crystal may be unstable against one.", "The hull is built from a list of measured and predicted phases of these elements, in the same method. Most of those were relaxed by a learned potential and then loosely by DFT, which in a few left the potential's cell as it was.", "The energies of the metals with a U, and of O₂, F₂ and Cl₂, each have a shift that is fitted to measured formation enthalpies.", "In our tests on fluorides of Cr and Co, the method favoured the metal's higher valence by about 0.2 eV per metal atom, which bears on the energy above the hull.", "A label such as F1 counts that element's sites, in the structure's order.", "The formation energy is relative to bcc Li, Co's fitted energy and F₂'s fitted energy.", "Its gap is called direct or indirect in the zone of the magnetic cell, which is twice as large as the crystal's primitive cell and folds its bands.", "In our tests on five chlorides and bromides, the gap in r²SCAN with a U was up to 1.5 eV too narrow. We have tested no fluoride, whose gap may be several eV too narrow.", "r²SCAN+U can choose the wrong magnetic order, or give one to a crystal that really has none."], "caution": "Some of these results are doubtful; see the notes after them.", "values": {"formation_energy_eV_per_atom": -2.68, "energy_above_hull_meV_per_atom": 4, "band_gap_eV": 2.55, "gap_is_direct": true, "least_direct_gap_eV": 2.55, "density_g_per_cm3": 3.42, "volume_Å3_per_atom": 10.2, "magnetic_order": "antiferromagnetic", "kind_of_order_is_decided_in_this_method": true, "net_moment_μB_per_formula_unit": 0.0, "dimensions_of_bonding": 3, "is_polar": false, "nearest_neighbours_Å": {"Co–F": 1.84, "Li–F": 1.9}, "neighbours": {"Li": "6 F at 1.90 to 2.18 Å [LiF₆ octahedron, uneven bonds, angles 77 to 105°]", "Co": "6 F (2 at 1.84, 2 at 1.94 and 2 at 1.99 Å) [CoF₆ octahedron, angles 85 to 95°]", "F1": "2 Co at 1.99 Å and 2 Li at 2.18 Å", "F2": "1 Co at 1.94 Å and 3 Li (1 at 1.99, 1 at 2.04 and 1 at 2.15 Å)", "F3": "1 Co at 1.84 Å and 2 Li at 1.90 and 1.95 Å"}, "shortest_distances_of_other_pairs_Å": {"Li–Li": 2.72, "Li–Co": 2.93, "Co–Co": 3.53}, "lowest_mixture_of_other_formulas": [{"formula": "LiCoF4", "space_group": "P2_1/c", "share_of_atoms": 0.75, "formation_energy_eV_per_atom": -2.517, "structure_is_from": "OQMD"}, {"formula": "LiF", "space_group": "Fm-3m", "share_of_atoms": 0.25, "formation_energy_eV_per_atom": -3.182, "structure_is_from": "the Materials Project"}], "energy_above_that_mixture_meV_per_atom": 4}, "structure": {"cell": {"a": 9.872, "b": 5.053, "c": 7.062, "beta": 112.16}, "sites": [["Li", "8f", 0.1299, 0.483, 0.2244], ["Co", "4a", 0, 0, 0], ["F", "4e", 0, 0.8194, 0.25], ["F", "8f", 0.0831, 0.3281, 0.452], ["F", "8f", 0.1824, 0.14, 0.1445]], "relaxed_in": "r²SCAN+U (U = 2.3 eV on Co)", "before_relaxation": {"source": "a guess, made by putting other elements into another crystal's structure, and relaxing or resizing it with learned potentials", "space_group": "C2/c", "cell": {"a": 9.854, "b": 4.923, "c": 6.773, "beta": 111.42}, "sites": [["Li", "8f", 0.1379, 0.4766, 0.2306], ["Co", "4a", 0, 0, 0], ["F", "4e", 0, 0.8385, 0.25], ["F", "8f", 0.0804, 0.322, 0.456], ["F", "8f", 0.1821, 0.1406, 0.1407]]}}, "notes_on_the_results": {"notes": ["Through its 6 F, Li shares a face with 1 Li, edges with 1 Li and 2 Co, and corners with 4 Li (Li–F–Li 123°) and 3 Co. Through its 6 F, Co shares edges with 4 Li, and corners with 6 Li and 2 Co (Co–F–Co 125°).", "Another structure of this formula, one built by analogy with a form of Li₂FeF₅, in space group P-1, lies 18 meV per atom above the crystal.", "The relaxed crystal is itself among the listed phases, one built by analogy with a form of Li₂MnF₅.", "Occupations of the d shells' natural orbitals, out of 1 for each spin, with U = 2.3 eV on Co: Co, majority 1.00 × 3, 0.99 × 2 and minority 1.00, 0.31, 0.18, 0.12 × 2.", "The electrons with a U may settle in several states, and this is the lowest that a search found in this cell."]}, "run_times": {"relaxation_and_ground_state": ["The learned potential PET-OMat, first guess at the structure, which DFT may not use (16 atoms): 8 s on 4 vCPUs (AMD EPYC).", "r²SCAN+U single point, 7 runs: from 9 s (16 atoms, 45 k-points, light settings) to 43 s (16 atoms, 60 k-points, spin-polarised) on 4 vCPUs, summing to 2.6 min.", "r²SCAN+U single point, 17 runs: from 5 s (16 atoms, 108 k-points, spin-polarised, light settings) to 33 s (32 atoms, 120 k-points, spin-polarised) on 16 vCPUs, summing to 3.3 min.", "r²SCAN+U search for the lowest filling of the orbitals, 3 runs (spin-polarised, light settings): from 18 s (32 atoms, 8 k-points) to 2.3 min (16 atoms, 18 k-points) on 4 vCPUs (AMD EPYC), summing to 3.6 min.", "r²SCAN+U relaxation, 4 runs: from 11 s (16 atoms, 240 k-points, 6 steps) to 24 s (32 atoms, 36 k-points, spin-polarised, 8 steps) on 16 vCPUs (AMD EPYC), summing to 61 s.", "r²SCAN+U single point with band energies, 2 runs (32 atoms, 120 k-points, spin-polarised): 21 s (bands at 23 k-points) and 28 s (bands at 89 k-points) on 16 vCPUs.", "Together these used 1.8 vCPU-hours."]}}